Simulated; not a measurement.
{"formula": "C10H32CuN2O14P4", "space_group": "P-1", "property": "relaxed structure and formation energy", "method": {"name": "r²SCAN+rVV10", "program": "dft", "known_error": "On molecular and organic crystals with hydrogen in our tests, none with a Hubbard U, it put 14 formation energies 0.1 eV per atom below their measured enthalpies, and made volumes 5% too small, on average. Its competing phases and elements may have used any of our builds. Put on one zero, their energies agreed within 0.13 meV per atom in nine of ten, but about one magnetic run in fifty ended in another state."}, "notes": ["The hull is built from a list of measured and predicted phases of these elements, in the same method. Most of those were relaxed by a learned potential and then loosely by DFT, which in a few left the potential's cell as it was.", "In our tests the cohesive energies of 22 transition metals missed by 0.4 eV per atom on average, and a compound carries its elements' errors in proportion.", "The formation energy leaves out zero-point energy, which matters with so much hydrogen, and in our tests those of compounds rich in N–H bonds lay 0.06 to 0.19 eV per atom below their measured enthalpies.", "The cohesive energy is relative to free atoms, and not to free molecules.", "An organic compound can lie far above the hull and still keep, since its bonds change only over high barriers.", "The groups are judged by their atoms' distances, and leave out bonds to metals.", "A label such as H1 counts that element's sites, in the structure's order.", "The formation energy is relative to N₂ molecules, H₂ molecules, fcc Cu, graphite, black P (measured enthalpies usually start from red P or else from white P, which lies higher) and O₂ molecules.", "Our list of phases has no other structure of this formula, so none was compared.", "r²SCAN binds monovalent Cu in oxides too weakly against divalent Cu and the metal, by about 0.1 eV for each Cu atom in our test against measurement. So it makes Cu₂O unstable against CuO and Cu, though the real one is stable.", "Without a U, the gap in r²SCAN+rVV10 of a compound with moments on an open d shell can be several times too narrow.", "r²SCAN+rVV10 can choose the wrong magnetic order, or give one to a crystal that really has none."], "caution": "Some of these results are doubtful; see the notes after them.", "structure": {"cell": {"a": 5.522, "b": 9.95, "c": 10.487, "alpha": 67.74, "beta": 85.84, "gamma": 87.91}, "sites": [["N", "2i", 0.4609, 0.1561, 0.1745], ["H", "2i", 0.0094, 0.3607, 0.4876], ["H", "2i", 0.0088, 0.3554, 0.2607], ["H", "2i", 0.1847, 0.9205, 0.4772], ["H", "2i", 0.2306, 0.5172, 0.9501], ["H", "2i", 0.2314, 0.4898, 0.3974], ["H", "2i", 0.2659, 0.4215, 0.6505], ["H", "2i", 0.2621, 0.1654, 0.4574], ["H", "2i", 0.2821, 0.2364, 0.6748], ["H", "2i", 0.293, 0.4232, 0.1811], ["H", "2i", 0.3287, 0.8344, 0.2142], ["H", "2i", 0.4246, 0.7664, 0.8966], ["H", "2i", 0.4561, 0.8755, 0.733], ["H", "2i", 0.4628, 0.0655, 0.1478], ["H", "2i", 0.5032, 0.285, 0.3812], ["H", "2i", 0.4496, 0.1441, 0.8909], ["H", "2i", 0.523, 0.3537, 0.5824], ["Cu", "1a", 0, 0, 0], ["C", "2i", 0.1998, 0.3251, 0.2518], ["C", "2i", 0.2073, 0.2111, 0.1862], ["C", "2i", 0.206, 0.3763, 0.4672], ["C", "2i", 0.3048, 0.2786, 0.393], ["C", "2i", 0.3256, 0.3457, 0.6014], ["P", "2i", 0.0104, 0.0529, 0.2853], ["P", "2i", 0.1001, 0.2953, 0.0107], ["O", "2i", 0.0928, 0.9981, 0.8182], ["O", "2i", 0.151, 0.1884, 0.9399], ["O", "2i", 0.1589, 0.6573, 0.9752], ["O", "2i", 0.1824, 0.9032, 0.6284], ["O", "2i", 0.1868, 0.9327, 0.376], ["O", "2i", 0.2754, 0.4255, 0.9329], ["O", "2i", 0.3907, 0.8965, 0.1231]], "relaxed_in": "r²SCAN+rVV10", "before_relaxation": {"source": "a measured one from the Crystallography Open Database", "space_group": "P-1", "cell": {"a": 5.563, "b": 10.024, "c": 10.524, "alpha": 69.32, "beta": 86.67, "gamma": 88.4}, "sites": [["N", "2i", 0.4604, 0.1584, 0.1774], ["H", "2i", 0.0307, 0.3631, 0.4887], ["H", "2i", 0.0341, 0.3558, 0.2651], ["H", "2i", 0.187, 0.927, 0.4524], ["H", "2i", 0.233, 0.491, 0.954], ["H", "2i", 0.2402, 0.475, 0.4169], ["H", "2i", 0.259, 0.4114, 0.6515], ["H", "2i", 0.2596, 0.1783, 0.4512], ["H", "2i", 0.2725, 0.2457, 0.6709], ["H", "2i", 0.2947, 0.4081, 0.1971], ["H", "2i", 0.335, 0.842, 0.189], ["H", "2i", 0.444, 0.774, 0.88], ["H", "2i", 0.458, 0.867, 0.745], ["H", "2i", 0.461, 0.084, 0.152], ["H", "2i", 0.4828, 0.2835, 0.3897], ["H", "2i", 0.489, 0.142, 0.89], ["H", "2i", 0.4937, 0.3477, 0.5973], ["Cu", "1a", 0, 0, 0], ["C", "2i", 0.203, 0.3244, 0.2578], ["C", "2i", 0.2073, 0.2115, 0.19], ["C", "2i", 0.2075, 0.3745, 0.474], ["C", "2i", 0.3048, 0.2783, 0.3988], ["C", "2i", 0.318, 0.3419, 0.6105], ["P", "2i", 0.0142, 0.0558, 0.2851], ["P", "2i", 0.0995, 0.2926, 0.017], ["O", "2i", 0.0859, 0.9969, 0.8185], ["O", "2i", 0.1483, 0.1858, 0.9464], ["O", "2i", 0.1555, 0.6598, 0.9694], ["O", "2i", 0.1764, 0.9008, 0.6297], ["O", "2i", 0.1915, 0.9412, 0.3738], ["O", "2i", 0.2741, 0.4192, 0.9435], ["O", "2i", 0.388, 0.896, 0.1193]]}}, "values": {"formation_energy_eV_per_atom": -0.809, "energy_above_hull_meV_per_atom": 82, "cohesive_energy_eV_per_atom": 4.3, "band_gap_eV": 2.16, "gap_is_direct": true, "least_direct_gap_eV": 2.16, "density_g_per_cm3": 1.85, "volume_Å3_per_atom": 8.44, "magnetic_order": "ferromagnetic", "kind_of_order_is_decided_in_this_method": false, "net_moment_μB_per_formula_unit": 1.0, "covalent_groups_of_non_metals_per_formula_unit": {"C5H14NO6P2": 2, "H2O": 2}, "dimensions_of_bonding": 0, "is_polar": false, "nearest_neighbours_Å": {"H–O": 0.97, "N–H": 1.04, "H–C": 1.09, "N–C": 1.5, "P–O": 1.5, "Cu–O": 1.94}, "neighbours": {"N": "3 H at 1.04 Å and 1 C at 1.50 Å", "H1, H2, H5, H6, H7, H8, H9, H14 and H16": "1 C at 1.09 to 1.10 Å", "H3 and H4": "1 O at 1.01 to 1.02 Å, facing 1 O at 1.53 to 1.55 Å (O–H···O 179 to 180°)", "H10": "1 O at 0.97 Å, facing 1 O at 2.34 Å (O–H···O 121°)", "H11, H12 and H13": "1 N at 1.04 Å, facing 1 O at 1.81 to 1.88 Å (N–H···O 153 to 166°)", "H15": "1 O at 0.98 Å, facing 1 O at 1.78 Å (O–H···O 170°)", "Cu": "6 O (4 at 1.94 and 2 at 2.57 Å)", "C1, C3 and C4": "2 H at 1.09 to 1.10 Å (106° apart) and 2 C at 1.52 to 1.53 Å (C–C–C 110 to 116°)", "C2": "1 N at 1.50 Å, 1 C at 1.53 Å (N–C–C 111°) and 2 P at 1.84 and 1.86 Å", "C5": "3 H at 1.09 Å and 1 C at 1.52 Å", "P1 and P2": "3 O at 1.50 to 1.57 Å and 1 C at 1.84 to 1.86 Å", "O1 and O2": "1 P at 1.51 to 1.52 Å and 1 Cu at 1.94 Å (P–O–Cu 124 to 138°)", "O3 and O4": "1 P at 1.50 to 1.51 Å", "O5 and O6": "1 H at 1.01 to 1.02 Å and 1 P at 1.57 Å", "O7": "2 H at 0.97 and 0.98 Å (106° apart) and 1 Cu at 2.57 Å"}, "lowest_mixture_of_other_formulas": [{"formula": "NH4(H3PO4)(H2PO4)", "space_group": "P2_1/c", "share_of_atoms": 0.318, "formation_energy_eV_per_atom": -1.438, "structure_is_from": "the Materials Project"}, {"formula": "CH4", "space_group": "I-43m", "share_of_atoms": 0.278, "formation_energy_eV_per_atom": -0.258, "structure_is_from": "the Materials Project"}, {"formula": "CH5PO3", "space_group": "P2_1/c", "share_of_atoms": 0.159, "formation_energy_eV_per_atom": -1.091, "structure_is_from": "the Materials Project"}, {"formula": "(NH4)4P4O12", "space_group": "Cmce", "share_of_atoms": 0.143, "formation_energy_eV_per_atom": -1.334, "structure_is_from": "the Materials Project"}, {"formula": "C", "share_of_atoms": 0.087}, {"formula": "Cu", "share_of_atoms": 0.016}], "energy_above_that_mixture_meV_per_atom": 82}, "measured": ["Measured at 173 K: a = 5.563 Å, b = 10.024 Å, c = 10.524 Å, α = 69.32°, β = 86.67° and γ = 88.40° (Tsaryk et al., Acta Crystallographica E, 2010; COD 2228587). The relaxed volume is 3.0% smaller. In the measured cell, the relaxed fractional coordinates put every atom but H within 0.11 Å of its measured place, and every H within 0.26 Å. A measured place of H is often rough, above all where it was found with X-rays, which hardly see H and put it too near the atom that it is bonded to."], "notes_on_the_results": {"notes": ["DFT reaches this structure both by itself and after a learned potential has taken the relaxation's first steps. No distortion of lower symmetry was looked for, except any that an order of spins or orbitals brings, so the crystal may be unstable against one.", "The lowest orders that were compared lie within 1 meV per magnetic atom of each other, so in this method the crystal would order only below about 10 K, if at all, unless other pairs of spins couple more strongly.", "Through its 6 O, Cu shares corners with 4 P. Through its 3 O, each P shares a corner with 1 Cu. That count leaves out N and C.", "The strongest bonds, judged by their lengths, form separate CuC₁₀P₄O₁₂N₂H₂₈ and H₂O groups, and the shortest contact between those is H–O at 1.53 Å. That joins two of one kind of part, and not parts of different kinds. Between atoms other than H it is O–O at 2.55 Å.", "The magnetic order is undecided, since the lowest states are too close to rank with confidence.", "The band gap is direct, at Γ. Both edges of the gap belong to the minority spin. The conduction bands are as low at the zone-boundary point k = (0.5, 0.5, 0), to within 0.01 eV. Here k is in the reciprocal axes of the conventional cell."]}, "run_times": {"relaxation_and_ground_state": ["The learned potential PET-MAD, first guess at the structure, which DFT may not use (63 atoms): 25 s on 4 vCPUs (Intel Xeon).", "r²SCAN+rVV10 single point, 15 runs: from 8 s (63 atoms, 12 k-points, light settings) to 25 s (126 atoms, 8 k-points, spin-polarised, light settings) on 16 vCPUs, summing to 3.4 min.", "r²SCAN+rVV10 relaxation, 5 runs (spin-polarised): from 37 s (63 atoms, 12 k-points, 10 steps) to 74 s (63 atoms, 84 k-points, 2 steps) on 16 vCPUs, summing to 4.7 min.", "r²SCAN+rVV10 single point with band energies, 2 runs (63 atoms, 96 k-points, spin-polarised): 77 s (bands at 51 k-points) and 78 s (bands at 80 k-points) on 16 vCPUs (AMD EPYC).", "Together these used 2.9 vCPU-hours."]}}